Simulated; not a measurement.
{"formula": "Cu3AsS4", "space_group": "Pmn2_1", "property": "lattice thermal conductivity", "of": {"temperature_K": 300}, "method": {"name": "the phonons' Boltzmann equation with three-phonon, four-phonon and isotope scattering, and wave-like tunnelling between branches, on forces from r²SCAN", "program": "The DFT code, phono3py 4.13 and FourPhonon 1.3, with our own scripts for the force constants", "known_error": "In our test of r²SCAN near 300 K on 44 crystals that are bonded in three dimensions, it lay typically 13% above single crystals' measured values and 50% above polycrystals', and one in ten was off by a factor of 2."}, "notes": ["The conductivity is a mean over directions, for the perfect lattice as it is at 0 K, whether or not that survives to this temperature.", "The force constants were fitted to the forces in 86 randomly displaced supercells, without the long-range forces of Born charges, for which the crystal's gap in r²SCAN is too narrow.", "The strongest bonds set the cubic forces' share, which says little of a loosely held atom.", "The carriers' medians are weighted by the heat that each mode carries, and that of the free path needn't be the product of the other two. These medians follow whichever modes still carry the heat, so more scattering can raise them.", "Branches are counted from the lowest at each wavevector.", "The phonons' mesh has 441 wavevectors, and a listed mode's share of the heat is that of all its equivalent wavevectors together. The modes nearest Γ also stand for the longer waves that the mesh misses, so their shares, and those of the lowest frequencies, depend on the mesh.", "Tunnelling between branches is in the conductivity, and is left out of the shares of the heat and of the medians.", "The grains' walls are taken to scatter every phonon. The values by axis within one grain have the bulk crystal's tunnelling.", "An element's sites are numbered in the order in which the structure lists them.", "Wavevectors q are in the reciprocal axes of the conventional cell.", "The remaining notes are on the crystal's structure and ground state.", "r²SCAN puts Cu's and Ag's filled d levels too high, so such a compound's gap is typically 0.6 to 1.1 eV too narrow, and can close."], "values": {"conductivity_W_per_m_K": 4.7, "conductivity_by_axis_W_per_m_K": {"a": 4.6, "b": 4.3, "c": 5.2}, "isotopically_pure_conductivity_W_per_m_K": 4.7, "conductivity_in_100_nm_grains_W_per_m_K": 2.4, "conductivity_by_axis_within_one_100_nm_grain_W_per_m_K": {"a": 2.4, "b": 2.2, "c": 2.6}, "frequency_below_which_heat_is_carried_in_100_nm_grains_cm-1": {"50%": 50, "90%": 106}, "percent_of_heat_by_the_lowest_three_branches_in_100_nm_grains": 79, "lattice_thermal_diffusivity_mm2_per_s": 2.2, "isochoric_heat_capacity_MJ_per_m3_K": 2.09, "heat_carriers": {"median_free_path_nm": 100, "median_speed_km_per_s": 2.5, "median_lifetime_ps": 32, "percent_of_heat_capacity_that_carries_half_the_heat": 0.4}, "frequency_below_which_heat_is_carried_cm-1": {"50%": 40, "90%": 70}, "percent_of_heat_by_frequency_cm-1": {"0 to 20": 12, "20 to 40": 40, "40 to 60": 32, "60 to 80": 9, "80 to 100": 2, "100 to 120": 2, "over 120": 4}, "percent_of_heat_by_branch": {"1": 32, "2": 31, "3": 26, "4": 2, "5": 1, "6": 0, "7 to 48": 8}, "modes_that_carry_the_most_heat": [{"branch": 3, "at": "q = (0, 0, 1/9)", "equivalent_wavevectors": 2, "frequency_cm-1": 36, "speed_km_per_s": 5.9, "lifetime_ps": 67, "percent_of_heat": 5.3}, {"branch": 3, "at": "q = (0, 1/7, 0)", "equivalent_wavevectors": 2, "frequency_cm-1": 40, "speed_km_per_s": 5.1, "lifetime_ps": 49, "percent_of_heat": 3.9}, {"branch": 3, "at": "q = (1/7, 0, 0)", "equivalent_wavevectors": 2, "frequency_cm-1": 34, "speed_km_per_s": 5.0, "lifetime_ps": 57, "percent_of_heat": 3.7}, {"branch": 3, "at": "q = (1/7, 0, 1/9)", "equivalent_wavevectors": 4, "frequency_cm-1": 46, "speed_km_per_s": 5.0, "lifetime_ps": 29, "percent_of_heat": 3.1}, {"branch": 1, "at": "q = (0, 0, 1/9)", "equivalent_wavevectors": 2, "frequency_cm-1": 15, "speed_km_per_s": 2.4, "lifetime_ps": 190, "percent_of_heat": 2.6}, {"branch": 3, "at": "q = (0, 1/7, 1/9)", "equivalent_wavevectors": 4, "frequency_cm-1": 50, "speed_km_per_s": 4.9, "lifetime_ps": 22, "percent_of_heat": 2.5}, {"branch": 2, "at": "q = (1/7, 0, 0)", "equivalent_wavevectors": 2, "frequency_cm-1": 17, "speed_km_per_s": 2.6, "lifetime_ps": 140, "percent_of_heat": 2.4}, {"branch": 2, "at": "q = (1/7, 1/7, 1/9)", "equivalent_wavevectors": 8, "frequency_cm-1": 35, "speed_km_per_s": 2.9, "lifetime_ps": 35, "percent_of_heat": 2.4}], "heat_capacity_weighted_anharmonic_linewidth_percent_of_frequency": 3.5, "cubic_forces_at_classical_thermal_displacements_percent_of_harmonic": 24, "four_phonon_percent_of_heat_carrying_phonons_scattering": 11, "tunnelling_percent_of_conductivity": 4}, "measured": ["Measured: thermal conductivity 3.02 W/(m K) (enargite).", "Measured: thermal conductivity 3.02 W/(m K) (300 K)."], "structure": {"cell": {"a": 7.373, "b": 6.407, "c": 6.127}, "sites": [["Cu", "2a", 0, 0.1595, 0], ["Cu", "4b", 0.2494, 0.3285, 0.5047], ["As", "2a", 0, 0.83, 0.498], ["S", "2a", 0, 0.1575, 0.3719], ["S", "2a", 0, 0.8268, 0.8646], ["S", "4b", 0.2489, 0.6626, 0.3747]], "relaxed_in": "r²SCAN", "starting_structure": "a measured one from the Crystallography Open Database"}, "ground_state": {"method": "r²SCAN", "program": "dft", "energy_above_hull_meV_per_atom": 24, "magnetic_order": "none"}, "notes_on_the_results": {"notes": ["The conductivity would be 13% higher without four-phonon scattering, and unchanged in the relaxation-time approximation.", "Our own correction for the longest sound waves, which phono3py's mesh samples poorly, gives 18% of the conductivity.", "Tunnelling isn't calculated again for the mean values without four-phonon scattering, with one isotope of each element and in grains, but is held at 0.19 W/(m K).", "By the fitted force constants, the lowest optical mode at Γ is 63 cm⁻¹, moving the atoms mostly along a, with 76% of its kinetic energy on Cu (71% on Cu2) and 22% on S (10% on S2 and 10% on S1); and the lowest mode of the waves that double the cell, at q = (0, 1/2, 0), is 51 cm⁻¹, moving the atoms mostly along a, with 57% of its kinetic energy on Cu (38% on Cu2 and 19% on Cu1), 26% on S (12% on S3) and 17% on As.", "A separate calculation of its harmonic spectrum, by frozen waves, found no imaginary mode at its own wavevectors."]}, "run_times": {"this_property": ["Drawing of randomly displaced supercells: 2 s on 4 vCPUs (Intel Xeon).", "r²SCAN single point, 90 runs: from 29 s (48 atoms, 24 k-points) to 2.7 min (80 atoms, 36 k-points) on 16 vCPUs (AMD EPYC), summing to 89 min.", "phono3py and FourPhonon, phonon Boltzmann transport with three-phonon scattering and randomly sampled four-phonon processes, after a fit of force constants to given forces (16 atoms, 441 three-phonon q-points): 3.8 min on 16 vCPUs (AMD EPYC).", "Together these used 25 vCPU-hours."]}}